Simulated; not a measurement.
{"material": "amorphous Si₀.₇Sr₀.₃O₁.₇ on InAs", "family": "amorphous insulators on silicon, germanium and other cubic channels", "design": {"channel": "InAs", "host": "Si", "guest": "Sr", "share": 0.3, "nitrogen": 0}, "what": "one periodic stack of amorphous Si₀.₇Sr₀.₃O₁.₇ and InAs(001), with two interfaces", "formula": "In48Sr18As40O114Si42", "method": "A stack is periodic, with two abrupt interfaces on InAs(001), and has no native oxide, interlayer, hydrogen or fixed charge. Both of the channel's faces end in In. The insulator has just enough extra anions to take the electrons of the faces' cut bonds. The insulator was melted and quenched between the faces by the learned potential PET-MAD, with every mass set to 25 u, under restraints that keep the channel whole, its back bonds free of anions, the anions apart and the film unpolarised. Then r²SCAN relaxed it for up to about eight steps at one k-point, with the channel's inner planes held, and lined up the two sides by the potentials at their atoms. The insulator's edges are medians over 6 cells of the glass alone, which PET-MAD quenched and r²SCAN relaxed. They are from PBE0 with 1/ε∞ of exact exchange, in one snapshot of PET-MAD's zero-point and 300 K vibrations. The channel's edges are HSE06's at r²SCAN's lattice, with the valence edge raised as spin–orbit coupling raises r²SCAN's. The code is our DFT code, but for the channel's lattice and spin–orbit shift and the glass's ε∞, which are VASP's.", "check_against_measurements": {"summary": "This method failed its check, against internal photoemission from one group on 12 channels and photoemission from seven groups on silicon. Between channels, a change in the insulator's conduction edge over the channel's valence edge was 0.68 eV off (root mean square), where 0.5 was allowed and predicting no change gives 0.70. A change of insulator was 0.69 eV off for electrons, against 0.64, and 0.87 for holes, against 0.92. Without silica, both were about twice as far off as predicting no change. Against internal photoemission, the conduction edges of insulators other than silica lay 0.5 eV too low on silicon, on average, and 0.5 eV too high on germanium. Barriers for holes were 0.7 eV too high on average, and Al₂O₃'s and HfO₂'s on silicon 0.9 to 2.3 eV too high. Nine of the alloy channels weren't compared, SiGe among them. The channel's gap, which the barrier for electrons subtracts, is unchecked, as are the density, the permittivity and the bonds.", "properties": {}}, "caveats": ["The potential feels no long-range field, and it sets where the ions near the interface end up, and so the interface's dipole. Melting eight pairs again in r²SCAN moved their mean barriers by up to 0.7 eV, and the standard errors leave that out.", "A stack has a gap if r²SCAN gives it over 0.3 eV at its one k-point. The others are averaged in, and the mean is unsound if they are the majority.", "By our own rule, a cell is partly crystallised if its cations' strongest Bragg peak is over half a perfect crystal's. Glassy ones have 0.15 to 0.4 of it, and some lie between.", "The hybrid's gaps of these glasses can miss those of real films by about 2 eV either way. Silica's is 9.9 eV against a measured 8.9 (Afanas'ev and Stesmans, 2000)."], "this_stack": {"electron_barrier_ev": 3.693, "hole_barrier_ev": 3.994, "r2scan_gap_at_one_k_point_ev": 1.178}, "mean_of_all_stacks": {"electron_barrier_ev": 4.005, "hole_barrier_ev": 3.683, "percent_with_a_gap": 100.0}, "partly_crystallised": false, "strongest_bragg_peak_of_the_cations": 0.14, "mean_atom_of_the_channel_faces": {"bonds_to_insulator_anions": 2.375, "bonds_to_insulator_cations": 0.188, "bonds_along_the_face": 0.0, "share_with_under_four_bonds": 0.0}, "largest_force_left_ev_angstrom": 0.081, "quench_ps": 13.8, "structure_from_learned_potential": {"lattice_angstrom": [[12.219, 0.0, 0.0], [0.0, 12.219, 0.0], [0.0, 0.0, 34.14]], "sites_fractional": [["In", 0.9792, 0.9854, 0.4456], ["In", 0.2421, 0.2832, 0.4609], ["In", 0.0012, 0.5212, 0.4726], ["In", 0.276, 0.7671, 0.4393], ["In", 0.4474, 0.052, 0.4441], ["In", 0.7106, 0.2712, 0.4594], ["In", 0.4849, 0.5014, 0.4408], ["In", 0.758, 0.7682, 0.4239], ["As", 0.108, 0.3898, 0.4125], ["As", 0.3339, 0.1502, 0.3946], ["As", 0.1179, 0.8691, 0.4015], ["As", 0.3799, 0.6325, 0.3942], ["As", 0.6105, 0.369, 0.4008], ["As", 0.8563, 0.1365, 0.4119], ["As", 0.607, 0.897, 0.4008], ["As", 0.8826, 0.6076, 0.4039], ["In", 0.997, 0.2527, 0.3633], ["In", 0.241, 0.992, 0.3557], ["In", 0.9955, 0.74, 0.3574], ["In", 0.2407, 0.4942, 0.3598], ["In", 0.4928, 0.2439, 0.3554], ["In", 0.7512, 0.0064, 0.3589], ["In", 0.5101, 0.7593, 0.3544], ["In", 0.7475, 0.4955, 0.3586], ["As", 0.125, 0.125, 0.3132], ["As", 0.375, 0.375, 0.3132], ["As", 0.125, 0.625, 0.3132], ["As", 0.375, 0.875, 0.3132], ["As", 0.625, 0.125, 0.3132], ["As", 0.875, 0.375, 0.3132], ["As", 0.625, 0.625, 0.3132], ["As", 0.875, 0.875, 0.3132], ["In", 0.0, 0.0, 0.2684], ["In", 0.25, 0.25, 0.2684], ["In", 0.0, 0.5, 0.2684], ["In", 0.25, 0.75, 0.2684], ["In", 0.5, 0.0, 0.2684], ["In", 0.75, 0.25, 0.2684], ["In", 0.5, 0.5, 0.2684], ["In", 0.75, 0.75, 0.2684], ["As", 0.125, 0.375, 0.2237], ["As", 0.375, 0.125, 0.2237], ["As", 0.125, 0.875, 0.2237], ["As", 0.375, 0.625, 0.2237], ["As", 0.625, 0.375, 0.2237], ["As", 0.875, 0.125, 0.2237], ["As", 0.625, 0.875, 0.2237], ["As", 0.875, 0.625, 0.2237], ["In", 0.0, 0.25, 0.179], ["In", 0.25, 0.0, 0.179], ["In", 0.0, 0.75, 0.179], ["In", 0.25, 0.5, 0.179], ["In", 0.5, 0.25, 0.179], ["In", 0.75, 0.0, 0.179], ["In", 0.5, 0.75, 0.179], ["In", 0.75, 0.5, 0.179], ["As", 0.125, 0.125, 0.1342], ["As", 0.375, 0.375, 0.1342], ["As", 0.125, 0.625, 0.1342], ["As", 0.375, 0.875, 0.1342], ["As", 0.625, 0.125, 0.1342], ["As", 0.875, 0.375, 0.1342], ["As", 0.625, 0.625, 0.1342], ["As", 0.875, 0.875, 0.1342], ["In", 0.0037, 0.9988, 0.0897], ["In", 0.2539, 0.2456, 0.0907], ["In", 0.0018, 0.4965, 0.0878], ["In", 0.2579, 0.7461, 0.0893], ["In", 0.5147, 0.9925, 0.0869], ["In", 0.7577, 0.2429, 0.0887], ["In", 0.5045, 0.4983, 0.091], ["In", 0.7453, 0.7555, 0.0901], ["As", 0.1159, 0.348, 0.0443], ["As", 0.3994, 0.15, 0.0448], ["As", 0.1426, 0.8812, 0.0467], ["As", 0.3959, 0.6287, 0.0443], ["As", 0.6386, 0.3834, 0.0472], ["As", 0.8784, 0.1149, 0.0418], ["As", 0.6097, 0.8452, 0.041], ["As", 0.8848, 0.6411, 0.0466], ["In", 0.031, 0.1967, 0.9936], ["In", 0.2746, 0.0147, 0.0077], ["In", 0.9946, 0.7807, 0.003], ["In", 0.257, 0.4865, 0.0183], ["In", 0.4923, 0.3097, 0.9986], ["In", 0.7615, 0.9576, 0.0066], ["In", 0.4725, 0.5955, 0.9688], ["In", 0.7539, 0.5217, 0.0046], ["O", 0.2578, 0.0332, 0.5335], ["O", 0.5666, 0.2885, 0.9441], ["O", 0.4318, 0.3362, 0.5339], ["O", 0.8179, 0.9681, 0.6753], ["Sr", 0.9982, 0.6881, 0.6526], ["O", 0.6817, 0.2406, 0.7658], ["O", 0.8311, 0.3927, 0.6476], ["O", 0.1048, 0.1025, 0.8864], ["Sr", 0.2542, 0.7708, 0.5541], ["Si", 0.2709, 0.5366, 0.4986], ["Si", 0.7536, 0.2935, 0.7302], ["O", 0.1516, 0.9538, 0.731], ["Sr", 0.0107, 0.8037, 0.7983], ["O", 0.129, 0.3967, 0.8152], ["Si", 0.6746, 0.8714, 0.8915], ["O", 0.4939, 0.471, 0.5865], ["O", 0.5557, 0.067, 0.7775], ["Sr", 0.5475, 0.7653, 0.6317], ["O", 0.266, 0.6678, 0.4892], ["Si", 0.9524, 0.4311, 0.6628], ["Si", 0.936, 0.5905, 0.74], ["O", 0.1544, 0.7246, 0.6134], ["Si", 0.8116, 0.8149, 0.5856], ["Sr", 0.5378, 0.9373, 0.7218], ["O", 0.6536, 0.5706, 0.6204], ["Si", 0.26, 0.9076, 0.7082], ["Si", 0.3319, 0.7821, 0.7808], ["O", 0.9083, 0.8594, 0.6154], ["O", 0.0231, 0.5344, 0.7716], ["O", 0.743, 0.2225, 0.6099], ["O", 0.6382, 0.6628, 0.5532], ["Si", 0.0672, 0.0799, 0.8432], ["Si", 0.7238, 0.5959, 0.5807], ["O", 0.875, 0.8523, 0.4634], ["O", 0.0946, 0.0079, 0.4869], ["Si", 0.8135, 0.201, 0.5682], ["Si", 0.7311, 0.3075, 0.646], ["Si", 0.4059, 0.0368, 0.647], ["O", 0.9342, 0.5183, 0.6992], ["Si", 0.0042, 0.2528, 0.7206], ["O", 0.5883, 0.2427, 0.8683], ["O", 0.9202, 0.6316, 0.9104], ["Sr", 0.3243, 0.4688, 0.9068], ["O", 0.0035, 0.4301, 0.9114], ["Si", 0.8675, 0.7304, 0.8816], ["Si", 0.8664, 0.7637, 0.4996], ["O", 0.1231, 0.2137, 0.6129], ["O", 0.3201, 0.0602, 0.8433], ["Si", 0.3628, 0.5286, 0.6846], ["O", 0.0153, 0.3235, 0.6806], ["O", 0.8158, 0.591, 0.761], ["O", 0.3103, 0.6743, 0.9446], ["O", 0.7704, 0.4222, 0.4782], ["O", 0.6959, 0.8637, 0.5962], ["O", 0.0257, 0.5564, 0.8478], ["O", 0.9636, 0.8133, 0.8704], ["O", 0.6022, 0.8186, 0.8577], ["Si", 0.1567, 0.2786, 0.7928], ["O", 0.9782, 0.709, 0.7293], ["Si", 0.2608, 0.7296, 0.6411], ["Si", 0.1795, 0.6604, 0.9511], ["Sr", 0.6809, 0.5577, 0.8967], ["O", 0.4989, 0.1024, 0.916], ["Si", 0.3667, 0.0279, 0.5592], ["Si", 0.6191, 0.6741, 0.5062], ["O", 0.9003, 0.9028, 0.9764], ["O", 0.7951, 0.3616, 0.9035], ["O", 0.4017, 0.5778, 0.7277], ["Sr", 0.4169, 0.7848, 0.8947], ["O", 0.5132, 0.749, 0.7009], ["O", 0.7206, 0.421, 0.7316], ["Si", 0.0102, 0.4639, 0.8136], ["O", 0.4317, 0.1626, 0.6488], ["O", 0.8543, 0.8264, 0.5409], ["Sr", 0.7417, 0.1747, 0.9273], ["Si", 0.8165, 0.0011, 0.8369], ["O", 0.5339, 0.7738, 0.5013], ["O", 0.7477, 0.1024, 0.8161], ["O", 0.6149, 0.3668, 0.6396], ["Si", 0.2563, 0.9469, 0.8458], ["O", 0.0991, 0.2968, 0.7494], ["O", 0.9583, 0.672, 0.4985], ["O", 0.4776, 0.523, 0.6604], ["O", 0.5135, 0.9596, 0.6495], ["O", 0.6115, 0.6045, 0.7476], ["O", 0.6703, 0.4821, 0.8073], ["O", 0.9331, 0.9486, 0.7402], ["O", 0.823, 0.8969, 0.8101], ["Sr", 0.0431, 0.9312, 0.9209], ["Si", 0.8043, 0.9459, 0.7234], ["O", 0.6407, 0.5819, 0.9664], ["Sr", 0.7486, 0.3188, 0.8345], ["Sr", 0.4356, 0.1899, 0.8169], ["O", 0.8822, 0.2691, 0.7379], ["O", 0.3249, 0.8495, 0.8221], ["Si", 0.4688, 0.2209, 0.5153], ["O", 0.0941, 0.1746, 0.8115], ["Si", 0.0355, 0.9939, 0.7141], ["Sr", 0.2323, 0.5012, 0.7604], ["O", 0.7483, 0.9842, 0.8793], ["O", 0.7445, 0.0578, 0.7385], ["O", 0.4555, 0.1256, 0.551], ["Si", 0.4721, 0.8888, 0.5001], ["O", 0.9458, 0.4306, 0.5206], ["O", 0.9404, 0.237, 0.5769], ["Si", 0.816, 0.4127, 0.5223], ["O", 0.0166, 0.4916, 0.629], ["O", 0.385, 0.4349, 0.9759], ["Sr", 0.2704, 0.2725, 0.652], ["O", 0.7235, 0.8493, 0.7328], ["O", 0.3233, 0.0032, 0.6843], ["O", 0.2814, 0.6128, 0.663], ["O", 0.0271, 0.9338, 0.6715], ["O", 0.4109, 0.9756, 0.9664], ["Si", 0.0205, 0.5537, 0.8957], ["O", 0.5441, 0.9922, 0.4877], ["O", 0.029, 0.1252, 0.7104], ["O", 0.7402, 0.7124, 0.4881], ["O", 0.7669, 0.7867, 0.9088], ["O", 0.5735, 0.5696, 0.4849], ["Si", 0.898, 0.372, 0.9338], ["O", 0.4587, 0.7308, 0.7768], ["O", 0.5811, 0.902, 0.9251], ["O", 0.1424, 0.5945, 0.9094], ["O", 0.9319, 0.2451, 0.9459], ["O", 0.1291, 0.964, 0.8268], ["O", 0.9116, 0.3851, 0.8137], ["O", 0.4234, 0.9101, 0.545], ["Si", 0.139, 0.0878, 0.5204], ["Si", 0.0262, 0.146, 0.5952], ["Sr", 0.6271, 0.0502, 0.5948], ["O", 0.8669, 0.4396, 0.9721], ["O", 0.7839, 0.0812, 0.5566], ["O", 0.9452, 0.0758, 0.6239], ["O", 0.4811, 0.5878, 0.9064], ["Si", 0.3842, 0.4254, 0.565], ["O", 0.3376, 0.5322, 0.5403], ["Si", 0.5303, 0.0089, 0.9495], ["O", 0.0632, 0.0683, 0.5591], ["Sr", 0.2824, 0.1065, 0.914], ["O", 0.6369, 0.055, 0.9729], ["O", 0.8038, 0.6677, 0.8476], ["Si", 0.4991, 0.6664, 0.7361], ["O", 0.9351, 0.0569, 0.8452], ["O", 0.7665, 0.493, 0.5568], ["O", 0.3701, 0.887, 0.4687], ["O", 0.7231, 0.2436, 0.6875], ["O", 0.1553, 0.093, 0.9721], ["O", 0.285, 0.2821, 0.788], ["Si", 0.7028, 0.517, 0.7644], ["O", 0.2347, 0.6979, 0.7773], ["O", 0.149, 0.5785, 0.9861], ["O", 0.7771, 0.2907, 0.5355], ["O", 0.587, 0.2209, 0.4959], ["O", 0.153, 0.2152, 0.5081], ["Sr", 0.0938, 0.3888, 0.5696], ["O", 0.8186, 0.6805, 0.5953], ["O", 0.2315, 0.8099, 0.6788], ["O", 0.149, 0.4904, 0.5048], ["O", 0.3408, 0.0122, 0.6049], ["Sr", 0.6932, 0.7533, 0.7987], ["Si", 0.5578, 0.4781, 0.627], ["Si", 0.508, 0.2367, 0.9054], ["O", 0.333, 0.4532, 0.4676], ["O", 0.2486, 0.9058, 0.8905], ["Si", 0.678, 0.1082, 0.7754], ["O", 0.2968, 0.4227, 0.696], ["O", 0.3859, 0.2782, 0.8952], ["O", 0.2914, 0.3809, 0.5929], ["O", 0.3392, 0.874, 0.7446], ["Si", 0.9201, 0.9627, 0.645], ["O", 0.1049, 0.7694, 0.9551], ["O", 0.3795, 0.1895, 0.4814], ["O", 0.3618, 0.7628, 0.6139]]}, "structure_after_r2scan": {"lattice_angstrom": [[12.219, 0.0, 0.0], [0.0, 12.219, 0.0], [0.0, 0.0, 34.14]], "sites_fractional": [["In", 0.9797, 0.9902, 0.4443], ["In", 0.2418, 0.286, 0.4626], ["In", 0.0021, 0.5236, 0.4719], ["In", 0.2741, 0.7671, 0.4394], ["In", 0.4451, 0.0491, 0.4451], ["In", 0.6993, 0.2745, 0.4652], ["In", 0.4825, 0.5038, 0.4385], ["In", 0.7578, 0.7713, 0.4247], ["As", 0.1076, 0.3898, 0.4129], ["As", 0.3323, 0.151, 0.3953], ["As", 0.1164, 0.8694, 0.402], ["As", 0.3761, 0.6346, 0.393], ["As", 0.61, 0.366, 0.4025], ["As", 0.8523, 0.1402, 0.4129], ["As", 0.6065, 0.9001, 0.4024], ["As", 0.8808, 0.6093, 0.4045], ["In", 0.9953, 0.2512, 0.3638], ["In", 0.2413, 0.9915, 0.356], ["In", 0.9952, 0.74, 0.3573], ["In", 0.239, 0.4926, 0.3596], ["In", 0.4918, 0.242, 0.3559], ["In", 0.7522, 0.0082, 0.3595], ["In", 0.5111, 0.7614, 0.3549], ["In", 0.7465, 0.4947, 0.359], ["As", 0.125, 0.125, 0.3132], ["As", 0.375, 0.375, 0.3132], ["As", 0.125, 0.625, 0.3132], ["As", 0.375, 0.875, 0.3132], ["As", 0.625, 0.125, 0.3132], ["As", 0.875, 0.375, 0.3132], ["As", 0.625, 0.625, 0.3132], ["As", 0.875, 0.875, 0.3132], ["In", 0.0, 0.0, 0.2684], ["In", 0.25, 0.25, 0.2684], ["In", 0.0, 0.5, 0.2684], ["In", 0.25, 0.75, 0.2684], ["In", 0.5, 0.0, 0.2684], ["In", 0.75, 0.25, 0.2684], ["In", 0.5, 0.5, 0.2684], ["In", 0.75, 0.75, 0.2684], ["As", 0.125, 0.375, 0.2237], ["As", 0.375, 0.125, 0.2237], ["As", 0.125, 0.875, 0.2237], ["As", 0.375, 0.625, 0.2237], ["As", 0.625, 0.375, 0.2237], ["As", 0.875, 0.125, 0.2237], ["As", 0.625, 0.875, 0.2237], ["As", 0.875, 0.625, 0.2237], ["In", 0.0, 0.25, 0.179], ["In", 0.25, 0.0, 0.179], ["In", 0.0, 0.75, 0.179], ["In", 0.25, 0.5, 0.179], ["In", 0.5, 0.25, 0.179], ["In", 0.75, 0.0, 0.179], ["In", 0.5, 0.75, 0.179], ["In", 0.75, 0.5, 0.179], ["As", 0.125, 0.125, 0.1342], ["As", 0.375, 0.375, 0.1342], ["As", 0.125, 0.625, 0.1342], ["As", 0.375, 0.875, 0.1342], ["As", 0.625, 0.125, 0.1342], ["As", 0.875, 0.375, 0.1342], ["As", 0.625, 0.625, 0.1342], ["As", 0.875, 0.875, 0.1342], ["In", 0.0031, 0.9986, 0.0896], ["In", 0.2529, 0.2461, 0.0901], ["In", 0.0012, 0.4959, 0.0872], ["In", 0.2575, 0.7451, 0.0892], ["In", 0.5146, 0.9912, 0.0869], ["In", 0.7565, 0.2435, 0.0885], ["In", 0.5042, 0.4987, 0.0904], ["In", 0.745, 0.754, 0.0897], ["As", 0.1134, 0.3469, 0.0436], ["As", 0.3985, 0.1473, 0.0448], ["As", 0.1395, 0.8783, 0.0465], ["As", 0.3978, 0.6316, 0.0436], ["As", 0.6354, 0.3803, 0.0462], ["As", 0.875, 0.1133, 0.0419], ["As", 0.6046, 0.8416, 0.0412], ["As", 0.8811, 0.637, 0.0456], ["In", 0.0277, 0.193, 0.9934], ["In", 0.2709, 0.0125, 0.0083], ["In", 0.9908, 0.7777, 0.0029], ["In", 0.256, 0.4869, 0.0195], ["In", 0.4864, 0.3057, 0.9982], ["In", 0.7576, 0.9543, 0.0074], ["In", 0.4657, 0.5884, 0.9671], ["In", 0.7488, 0.5191, 0.003], ["O", 0.2429, 0.0381, 0.5378], ["O", 0.5605, 0.2828, 0.9435], ["O", 0.405, 0.3317, 0.536], ["O", 0.8211, 0.9597, 0.6761], ["Sr", 0.9996, 0.6763, 0.6523], ["O", 0.6779, 0.2295, 0.7655], ["O", 0.8235, 0.3845, 0.6487], ["O", 0.1036, 0.0983, 0.8859], ["Sr", 0.2718, 0.7443, 0.5576], ["Si", 0.2713, 0.5358, 0.4982], ["Si", 0.7463, 0.2846, 0.7294], ["O", 0.1541, 0.9537, 0.7314], ["Sr", 0.004, 0.7909, 0.7999], ["O", 0.1239, 0.3887, 0.8148], ["Si", 0.6688, 0.8619, 0.8919], ["O", 0.4924, 0.4623, 0.5859], ["O", 0.5575, 0.0531, 0.7783], ["Sr", 0.5547, 0.762, 0.6361], ["O", 0.2683, 0.6664, 0.4889], ["Si", 0.9464, 0.4197, 0.6624], ["Si", 0.9312, 0.5799, 0.7397], ["O", 0.1597, 0.7181, 0.6155], ["Si", 0.8136, 0.8064, 0.586], ["Sr", 0.5366, 0.9332, 0.7214], ["O", 0.6491, 0.5678, 0.6206], ["Si", 0.2635, 0.9043, 0.7103], ["Si", 0.3256, 0.7718, 0.782], ["O", 0.9087, 0.8482, 0.6169], ["O", 0.0181, 0.5297, 0.7726], ["O", 0.727, 0.2245, 0.6073], ["O", 0.6421, 0.6491, 0.5516], ["Si", 0.0625, 0.0726, 0.8433], ["Si", 0.7238, 0.5871, 0.5812], ["O", 0.8773, 0.8561, 0.4643], ["O", 0.1023, 0.0347, 0.4808], ["Si", 0.808, 0.2003, 0.5684], ["Si", 0.721, 0.3018, 0.6457], ["Si", 0.4078, 0.0348, 0.648], ["O", 0.9318, 0.503, 0.7003], ["Si", 0.9974, 0.2446, 0.7201], ["O", 0.5803, 0.2411, 0.867], ["O", 0.9151, 0.6234, 0.9112], ["Sr", 0.3156, 0.4583, 0.9065], ["O", 0.9992, 0.4223, 0.9118], ["Si", 0.8616, 0.7218, 0.8827], ["Si", 0.8683, 0.7659, 0.4997], ["O", 0.1229, 0.2019, 0.6099], ["O", 0.3173, 0.0485, 0.8429], ["Si", 0.3592, 0.5204, 0.6855], ["O", 0.0098, 0.3107, 0.6792], ["O", 0.8115, 0.5801, 0.761], ["O", 0.3059, 0.6709, 0.9453], ["O", 0.7563, 0.4301, 0.4817], ["O", 0.6972, 0.8545, 0.5961], ["O", 0.0243, 0.5495, 0.8488], ["O", 0.9574, 0.8049, 0.8714], ["O", 0.597, 0.8077, 0.8582], ["Si", 0.1489, 0.2699, 0.7924], ["O", 0.9726, 0.698, 0.7279], ["Si", 0.2625, 0.7218, 0.6449], ["Si", 0.1752, 0.6571, 0.952], ["Sr", 0.67, 0.5441, 0.8933], ["O", 0.4996, 0.096, 0.9146], ["Si", 0.3528, 0.0268, 0.5619], ["Si", 0.6197, 0.6778, 0.5059], ["O", 0.8961, 0.9005, 0.9768], ["O", 0.7898, 0.3549, 0.9035], ["O", 0.4011, 0.5647, 0.729], ["Sr", 0.4107, 0.7751, 0.8935], ["O", 0.5084, 0.7432, 0.7044], ["O", 0.7113, 0.4116, 0.7321], ["Si", 0.0066, 0.458, 0.8143], ["O", 0.4262, 0.1616, 0.6502], ["O", 0.8589, 0.824, 0.5421], ["Sr", 0.735, 0.1701, 0.9285], ["Si", 0.8128, 0.9915, 0.8379], ["O", 0.5366, 0.7807, 0.5086], ["O", 0.7473, 0.0948, 0.8168], ["O", 0.607, 0.367, 0.6429], ["Si", 0.2501, 0.9376, 0.8463], ["O", 0.0913, 0.2911, 0.749], ["O", 0.9584, 0.6726, 0.4986], ["O", 0.4693, 0.5252, 0.6589], ["O", 0.5174, 0.9599, 0.6482], ["O", 0.6075, 0.597, 0.7499], ["O", 0.6675, 0.4723, 0.8084], ["O", 0.9349, 0.9355, 0.7408], ["O", 0.8188, 0.8888, 0.8102], ["Sr", 0.0386, 0.9267, 0.9206], ["Si", 0.806, 0.9355, 0.7238], ["O", 0.6335, 0.5721, 0.9642], ["Sr", 0.7465, 0.3069, 0.8345], ["Sr", 0.4315, 0.178, 0.8155], ["O", 0.8755, 0.2637, 0.7372], ["O", 0.3158, 0.8356, 0.824], ["Si", 0.4563, 0.22, 0.5187], ["O", 0.0829, 0.1668, 0.8106], ["Si", 0.0353, 0.9855, 0.7147], ["Sr", 0.2227, 0.4938, 0.7582], ["O", 0.7417, 0.9741, 0.8794], ["O", 0.7484, 0.048, 0.7396], ["O", 0.4411, 0.1251, 0.5541], ["Si", 0.4685, 0.8907, 0.5026], ["O", 0.9437, 0.4336, 0.5197], ["O", 0.9306, 0.2392, 0.5823], ["Si", 0.8149, 0.4121, 0.5231], ["O", 0.0111, 0.4817, 0.6292], ["O", 0.378, 0.4303, 0.9761], ["Sr", 0.2634, 0.267, 0.6511], ["O", 0.7231, 0.8398, 0.7323], ["O", 0.3356, 0.996, 0.6878], ["O", 0.2697, 0.6065, 0.6693], ["O", 0.0295, 0.927, 0.6719], ["O", 0.4065, 0.9753, 0.9661], ["Si", 0.0161, 0.5465, 0.8966], ["O", 0.5395, 0.9966, 0.4921], ["O", 0.0216, 0.1163, 0.7117], ["O", 0.7404, 0.7183, 0.4886], ["O", 0.761, 0.7779, 0.9097], ["O", 0.568, 0.5846, 0.4805], ["Si", 0.8925, 0.365, 0.9337], ["O", 0.4505, 0.7166, 0.7796], ["O", 0.5751, 0.8941, 0.9253], ["O", 0.1371, 0.5872, 0.9113], ["O", 0.9253, 0.2381, 0.9461], ["O", 0.1234, 0.9562, 0.8272], ["O", 0.9064, 0.3812, 0.8147], ["O", 0.4102, 0.9107, 0.5463], ["Si", 0.1333, 0.0994, 0.5199], ["Si", 0.0187, 0.1418, 0.5938], ["Sr", 0.62, 0.0345, 0.5845], ["O", 0.8626, 0.4319, 0.9724], ["O", 0.7855, 0.079, 0.5569], ["O", 0.9455, 0.0653, 0.6231], ["O", 0.4712, 0.5776, 0.9046], ["Si", 0.3753, 0.4273, 0.5669], ["O", 0.3346, 0.5356, 0.5413], ["Si", 0.5266, 0.0033, 0.9489], ["O", 0.0417, 0.0753, 0.5535], ["Sr", 0.2801, 0.0976, 0.9143], ["O", 0.6326, 0.0481, 0.9729], ["O", 0.7992, 0.6603, 0.848], ["Si", 0.4938, 0.6567, 0.7385], ["O", 0.9314, 0.0452, 0.8478], ["O", 0.7681, 0.477, 0.5621], ["O", 0.3731, 0.8849, 0.469], ["O", 0.7152, 0.2345, 0.6868], ["O", 0.1521, 0.0893, 0.9725], ["O", 0.2773, 0.2702, 0.7881], ["Si", 0.6983, 0.5073, 0.7652], ["O", 0.2274, 0.689, 0.7771], ["O", 0.1456, 0.5802, 0.9886], ["O", 0.7849, 0.2835, 0.532], ["O", 0.5805, 0.2292, 0.5054], ["O", 0.1554, 0.2292, 0.5127], ["Sr", 0.091, 0.3831, 0.5681], ["O", 0.8192, 0.672, 0.5952], ["O", 0.2346, 0.8079, 0.6806], ["O", 0.1494, 0.4902, 0.5047], ["O", 0.3346, 0.0058, 0.608], ["Sr", 0.6885, 0.7461, 0.799], ["Si", 0.5524, 0.4761, 0.627], ["Si", 0.5028, 0.231, 0.9047], ["O", 0.3352, 0.4521, 0.4684], ["O", 0.242, 0.8989, 0.8913], ["Si", 0.6787, 0.0976, 0.7758], ["O", 0.2979, 0.4113, 0.6964], ["O", 0.379, 0.2698, 0.8959], ["O", 0.283, 0.3943, 0.597], ["O", 0.3376, 0.8672, 0.7476], ["Si", 0.9222, 0.9539, 0.6453], ["O", 0.1002, 0.7659, 0.955], ["O", 0.3772, 0.1856, 0.4824], ["O", 0.3696, 0.7445, 0.6192]]}, "definitions": "The barrier for holes is the channel's valence edge less the insulator's, and that for electrons is the insulator's conduction edge less the channel's. By our own rule, the glass's valence edge passes over one filled level for every 20 anions, which in oxides usually puts it 0.2 to 0.7 eV under the highest, and with nitrogen can put it further. Its conduction edge passes over up to as many empty levels that are spread over fewer than ten atoms.", "run_times": ["r²SCAN and HSE06 on the channel's crystal in our DFT code (8 atoms): 52 s on 16 vCPUs (AMD EPYC).", "melt, quench and vibrations of the glass with PET-MAD, 6 runs (108 atoms): 1,005 to 2,732 s each on 4 vCPUs (AMD EPYC, Intel Xeon).", "r²SCAN relaxation of the glass in our DFT code, 6 runs (108 atoms): 101 to 425 s each on 16 vCPUs (AMD EPYC, Intel Xeon).", "levels of the glass in our DFT code, once with HSE06 and twice with dielectric-dependent PBE0, 6 runs (108 atoms): 180 to 678 s each on 16 vCPUs (AMD EPYC, Intel Xeon).", "melt and quench of the insulator on the channel with PET-MAD, 10 runs (262 atoms): 1,154 to 1,690 s each on 16 vCPUs (AMD EPYC).", "r²SCAN relaxation of the stack in our DFT code, 10 runs (262 atoms): 477 to 724 s each on 16 vCPUs (Intel Xeon)."]}